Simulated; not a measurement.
{"formula": "ZnH4C4O4", "space_group": "C2", "property": "spin–orbit splittings at the band edges", "method": {"name": "r²SCAN with spin–orbit coupling", "program": "dft", "known_error": "In our tests on 11 semiconductors with no atom heavier than tellurium, r²SCAN's split-off energies were typically 5% under the measured ones (in Carrier and Wei, arXiv:cond-mat/0403409), while its gaps are usually too narrow, and its spin splittings have had only one test against measurement (Sakano et al., arXiv:1205.3005)."}, "notes": ["The bands, and so the gap, were made self-consistent with spin–orbit coupling, with no atom moved.", "Coordinates of k are in the reciprocal axes of the conventional cell.", "The remaining notes are on the crystal's structure and ground state.", "The gap in r²SCAN is typically 20 to 30% too narrow, by our tests."], "structure": {"cell": {"a": 7.554, "b": 6.092, "c": 6.262, "beta": 108.68}, "sites": [["Zn", "2a", 0, 0, 0], ["H", "4c", 0.1202, 0.3458, 0.683], ["H", "4c", 0.2057, 0.5069, 0.5085], ["C", "4c", 0.0963, 0.4992, 0.5873], ["C", "4c", 0.1301, 0.681, 0.759], ["O", "4c", 0.0042, 0.808, 0.2503], ["O", "4c", 0.2116, 0.2015, 0.0916]], "relaxed_in": "r²SCAN", "starting_structure": "a measured one from the Crystallography Open Database"}, "values": {"r²SCAN_gap_without_the_coupling_eV": 5.54, "r²SCAN_gap_with_the_coupling_eV": 5.54, "valence_top_at": "zone-boundary point k = (1, 0, 0)", "conduction_bottom_at": "near k = (0.19, 0.19, −0.21)", "valence_spin_splitting_meV": 0, "valence_spin_splitting_coefficient_α_eV_Å": "under 0.05", "conduction_spin_splitting_meV": 1}, "ground_state": {"method": "r²SCAN", "program": "dft", "energy_above_hull_meV_per_atom": 102, "magnetic_order": "none"}, "notes_on_the_results": {"notes": ["Without the coupling, neither edge is a threefold level that lies clear of the other bands, so no split-off energy is given.", "Spins at the valence edge: the band's two branches lie within 1 meV of each other. Near the zone-boundary point k = (1, 0, 0) they have no splitting that is linear in k, or one with a coefficient under 0.05 eV Å. The fit gives about 0.026, which is too small to be resolved here.", "Spins at the conduction edge: the band's two branches lie 1.3 meV apart. The edge is a valley away from the k-points at which time reversal makes them meet, so it has no linear coefficient."]}, "run_times": {"this_property": ["r²SCAN+SOC single point with band energies (13 atoms, 75 k-points, with a search for the band edges over many further k-points): 14 s on 16 vCPUs (AMD EPYC)."]}}